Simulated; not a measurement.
{"formula": "ScRh6P4", "space_group": "P-6", "property": "orbital make-up of the electronic states", "method": {"name": "r²SCAN, with Löwdin's projections of the states", "program": "our DFT code", "known_error": "In our tests on 61 crystals, our DFT code and VASP agreed within 0.05 eV on a centre and 1 point on a share nine times in ten, but another choice of orbitals often changes a share by 10 to 60% of itself, and typically moves a centre by 0.1 eV, or by 0.3 for an early metal's d and 0.7 for a metal's p."}, "notes": ["Our DFT code projects the states on free atoms' orbitals, made orthogonal by Löwdin's method, and our own script averages over energy, so counts and shares are approximate.", "A shell's centre is the mean energy of the middle 80% of its filled states, over all its element's atoms, and its marks are the means around their 10% and 90% points. Its count includes its share of the bonds, so a formally empty shell has one too.", "Energies are from the Fermi level, and states are counted down to −12 eV, or −17 for Sc 3d and P 3p. A shell may have gaps between its marks, so its centre is a mean and needn't be a level. Weight in a distant band can pull a mark far out, and the centre too.", "Densities of states are of both spins, and are converged to about 5%, except beside narrow peaks and in dips. Those at the Fermi level are averaged over about 0.1 eV, so beside a steep edge they take in its tail.", "The rest of the states lies in shells that aren't named, such as most elements' outer s, or in no orbital, as between the atoms. Most metals' empty p shells aren't projected on, so their neighbours' counts and shares take in part of that weight.", "The d shell of Sc is wide enough to take in part of the neighbours' states, so its weight in the filled states and at the Fermi level can be too high."], "caution": "The crystal's structure or ground state is in some doubt; see the notes after the results.", "values": {"filled_shells": {"Sc 3d": {"electrons_per_atom": 1.8, "centre_eV": -2.98, "lower_mark_eV": -7.9, "upper_mark_eV": -0.5}, "Rh 4d": {"electrons_per_atom": 8.2, "centre_eV": -3.39, "lower_mark_eV": -6.2, "upper_mark_eV": -1.2}, "P 3p": {"electrons_per_atom": 3.4, "centre_eV": -5.47, "lower_mark_eV": -7.4, "upper_mark_eV": -1.9}}, "states_at_the_fermi_level_per_eV_per_atom": 0.39, "mean_states_per_eV_per_atom_in_ranges_from_the_fermi_level": {"−1.5 to 0 eV": 0.48, "−0.3 to 0 eV": 0.49, "0 to 0.3 eV": 0.44, "0 to 1.5 eV": 0.53}, "shares_at_the_fermi_level_percent": {"Rh 4d": 65, "P 3p": 17, "Sc 3d": 12, "the rest": 6}, "states_at_the_fermi_level_per_eV_per_atom_of_its_element": {"Sc 3d": 0.51, "Rh 4d": 0.47, "P 3p": 0.19}}, "structure": {"cell": {"a": 6.949, "c": 3.682}, "sites": [["Sc", "1a", 0, 0, 0], ["Rh", "3j", 0.4947, 0.0661, 0], ["Rh", "3k", 0.1737, 0.7842, 0.5], ["P", "1c", "1/3", "2/3", 0], ["P", "3k", 0.3649, 0.1703, 0.5]], "relaxed_in": "r²SCAN", "starting_structure": "a calculated one from the Materials Project"}, "ground_state": {"method": "r²SCAN", "program": "our DFT code", "energy_above_hull_meV_per_atom": 46, "magnetic_order": "none"}, "notes_on_the_results": {"notes": ["Within 1.5 eV of the Fermi level the density of states, per eV and atom and averaged over about 0.1 eV, is highest (1.02) at +1.35 eV. Within 1.5 eV of the Fermi level it is lowest (0.29) at −0.75 eV.", "The remaining notes are on the crystal's structure and ground state.", "Learned potentials relaxed some other structures of this formula and put them higher, and DFT didn't calculate them, so one may still be lower."]}, "run_times": {"this_property": ["Our DFT code, r²SCAN single point with density of states (11 atoms, 360 k-points, 2,178-point k-mesh for the density of states): 60 s on 16 vCPUs (Intel Xeon)."]}}